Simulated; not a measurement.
{"step": "C2H5* → C2H4* + H*", "face": "CoSi₂(110)", "about": "Part of a network of reactions for the thermal atomic layer deposition of CoSi2 on itself. The slab was cut from the crystal at rev-vdW-DF2's lattice (a = 5.349 Å), and is 7.6 Å thick, with its lowest 60% of atoms held and Co and Si outermost. In rev-vdW-DF2 its surface energy is 16% above that of the lowest face that was tried, (111), at chemical potentials midway between those of the film's equilibria with its two neighbouring solids. In rev-vdW-DF2's tests of this slab with Cl, CO and an adatom, a finer k-mesh than the energies' moved an energy of adsorption by up to 0.03 eV (1.8%), a wider cell (where the site was the same) by 0.02 eV (1.3%), and more held layers by 0.03 eV (1.8%), where the percentages are of those energies' mean size.", "method": "Plane-wave PAW DFT in our DFT code. rev-vdW-DF2 made the structures and vibrations, from starts that learned potentials proposed, and r²SCAN+rVV10, optB88-vdW and RPBE are single points on those structures. optB88-vdW is close kin to rev-vdW-DF2, so their agreement shows little, and RPBE has no dispersion, so it binds large fragments too weakly. A star marks what is adsorbed. Each fragment is alone in its cell on a clean face, where a film that grows is crowded and rough. Energies are electronic, with no zero-point energy unless they say so. The slab is Co30Si60, with its lowest 54 atoms held, in a cell of 1.21 nm² by 25 Å, with a dipole correction. Its k-mesh is 2×2 shifted for structures and 3×3 shifted for energies, which are extrapolated from a Gaussian smearing of 0.2 eV. Each energy had a search for lower electronic states. rev-vdW-DF2's also tested for a magnet, and the other methods have spin only where it found one. Wavenumbers are with the slab held still, so by the reduced mass the stretch of a bond to one of its atoms is too low, by up to about half where that atom is much the lighter. Reactants and products are each at their lowest found, and apart, from runs that aren't among those timed here. Atoms count as bonded within 1.22 times the sum of their covalent radii plus 0.1 Å, and hollows of different stacking aren't told apart.", "search": "The learned potential PET-MAD began 18 scans and 40 guesses with the bonds half made, and refined the lowest, which it also tried at 24 other places. Another learned potential climbed from 32 copies of the lowest tops. DFT tried 2 of the lowest paths, and a lower one may exist. Moves between sites and conformers are taken to be faster than the step. One calculator jumped between all these structures, which is the likely cause of any warning on its trajectory's energy.", "known_errors": ["Against 15 barriers of small molecules on Ru, Rh, Ir and NiAl, derived from measurements (three are those of functionals that match molecular beams, one of them RPBE), the mean absolute error was 0.41 eV (46% of the mean size) in rev-vdW-DF2, 0.50 (55%) in r²SCAN+rVV10, 0.35 (39%) in optB88-vdW and 0.16 (18%) in RPBE. On average rev-vdW-DF2 put the 7 from the gas 0.56 eV (77%) too low, the 5 splittings on the surface 0.29 eV (31%) too low and the 3 recombinations 0.28 eV (22%) too high. In rev-vdW-DF2, 29 differences between them of over 0.2 eV (0.87 on average) were 58% off, and 86% had the right sign. So rev-vdW-DF2 missed our pass mark (0.2 eV and 25%, with differences under 50% off and 85% right in sign). RPBE met it. Trends between faces are barely tested. No measured case had a halogen, a precursor or a large ligand, or was on Mo or a silicide.", "A random 162 steps were searched again on PET-MAD alone, about three times as hard and from another seed. In rev-vdW-DF2 its top was over 0.1 eV lower (about 14% of a typical barrier) in 24, and that much higher in 11. Only 10 of the lower ones were converged saddles that lead to the products, and those were at most 0.5 eV lower.", "As a test of the program alone, VASP made r²SCAN+rVV10 single points on the same structures for 1099 steps of smaller fragments without spin. Its barriers differed from our DFT code's by a mean 0.004 eV (0.6% of their mean size), and by at most 0.03."], "outcome": "The top is a saddle that was converged on DFT's forces, with a negative curvature along its mode. DFT relaxations from its two sides gave the structures before and after it. Those could stop at 0.05 eV/Å, so either may be a shelf and no true minimum.", "top_above_the_reactants_eV": {"rev-vdW-DF2": 0.71, "r²SCAN+rVV10": 0.57, "optB88-vdW": 0.88, "RPBE": 0.86, "range": "0.31 eV, 41% of their mean size (0.31 eV without RPBE)"}, "reaction_energy_eV": {"rev-vdW-DF2": -0.11, "r²SCAN+rVV10": -0.25, "optB88-vdW": -0.09, "RPBE": 0.0, "range": "0.25 eV, 222% of their mean size (0.16 eV without RPBE)", "signs": "too near zero to tell"}, "rates": {"about": "By transition-state theory, at kT/h over the highest in free energy of the top and the two sides, with no tunnelling, diffusion or count of equivalent paths. Where two fragments meet, a constant is per site, and is to be multiplied by both coverages. The adsorbate's atoms vibrate harmonically on a rigid slab, with imaginary modes and those under 50 cm⁻¹ raised to that, which understates the entropy of what is loosely bound.", "°C": [200, 300, 400], "forward": {"rev-vdW-DF2_zero_point_change_to_the_top_eV": -0.13, "rev-vdW-DF2_prefactor_over_the_top_at_300_°C_per_s": "2.0e+12", "log10_rate_constant_per_s": {"rev-vdW-DF2": [6.1, 7.2, 8.0], "r²SCAN+rVV10": [7.5, 8.4, 9.0], "optB88-vdW": [4.3, 5.7, 6.7], "RPBE": [4.5, 5.9, 6.9], "range": [3.2, 2.7, 2.3], "range_without_RPBE": [3.2, 2.7, 2.3]}}, "backward": {"rev-vdW-DF2_zero_point_change_to_the_top_eV": -0.02, "rev-vdW-DF2_prefactor_over_the_top_at_300_°C_per_s": "1.6e+13", "log10_rate_constant_per_s": {"rev-vdW-DF2": [4.6, 6.2, 7.3], "r²SCAN+rVV10": [4.6, 6.2, 7.3], "optB88-vdW": [2.9, 4.8, 6.1], "RPBE": [4.1, 5.7, 6.9], "range": [1.7, 1.4, 1.2], "range_without_RPBE": [1.7, 1.4, 1.2]}}}, "in_rev-vdW-DF2": {"apart": {"C2H5*": "C to 1 Si", "C2H4*": "C to 1 Si (×2)", "H*": "H to 1 Co and 1 Si"}, "along_the_path": {"before": {"eV_against_the_top_on_the_structures_mesh": -0.73, "parting_C4–H6_Å": 1.1, "bonded": "C to 1 Si"}, "top": {"eV_against_the_top_on_the_structures_mesh": 0.0, "parting_C4–H6_Å": 1.58, "bonded": "C to 1 Co and 1 Si; C to 1 Co; H to 1 Co and 1 Si"}, "after": {"eV_against_the_top_on_the_structures_mesh": -0.11, "parting_C4–H6_Å": 2.15, "bonded": "C to 1 Co and 1 Si; C to 1 Co; H to 1 Co and 1 Si"}}, "at_the_top": {"bonds_to_the_slab_Å": {"C1–Co(s)": [2.08], "C1–Si(s)": [2.32], "C4–Co(s)": [2.06], "H6–Co(s)": [1.57], "H6–Si(s)": [1.9]}, "own_bonds_Å": {"C1–H2": 1.1, "C1–H3": 1.09, "C1–C4": 1.46, "C4–H5": 1.09, "C4–H7": 1.09}, "bader_charge_e": -0.34, "bader_charges_e": {"C1": -0.28, "H2": 0.04, "H3": 0.05, "C4": -0.11, "H5": 0.05, "H6": -0.14, "H7": 0.06}, "work_function_eV": {"clean": 5.09, "with_it": 4.57}, "d_band_centre_of_the_bonded_atoms_when_clean_eV": -1.17, "largest_move_of_a_slab_atom_Å": 0.27, "wavenumbers_cm-1": "744i 114 133 170 342 503 541 758 877 953 987 1084 1107 1197 1393 1427 1700 2935 2998 3045 3079", "structure_Å": "C1 0.00 0.00 1.85; H2 -0.36 0.98 2.20; H3 -0.77 -0.78 1.90; C4 1.33 -0.34 2.32; H5 1.88 0.44 2.87; H6 2.51 -0.52 1.28; H7 1.47 -1.35 2.74; Co(s) 1.34 -0.26 0.27; Si(s) -0.41 1.14 -0.13; Si(s) 3.31 -1.64 -0.01"}}, "run_times": ["a search for a fragment's poses with the learned potential PET-MAD (97 atoms): 341 s on 16 vCPUs (Intel Xeon).", "a search for a step's saddles with the learned potential PET-MAD (97 atoms): 1,543 s on 16 vCPUs (Intel Xeon).", "rev-vdW-DF2 search for a saddle and its ends in our DFT code, with the learned potential PET-MAD choosing the steps (97 atoms): 796 s on 16 vCPUs (AMD EPYC).", "rev-vdW-DF2 relaxation of a slab in our DFT code (90 atoms): 25 s on 16 vCPUs (AMD EPYC).", "rev-vdW-DF2 single point on a slab in our DFT code, with a search for lower electronic states, 3 runs (90 to 97 atoms): 59 to 879 s each on 16 vCPUs (AMD EPYC, Intel Xeon).", "r²SCAN+rVV10 single point on a slab in our DFT code, with a search for lower electronic states, 2 runs (90 to 97 atoms): 132 to 182 s each on 16 vCPUs (AMD EPYC, Intel Xeon).", "optB88-vdW single point on a slab in our DFT code, with a search for lower electronic states, 2 runs (90 to 97 atoms): 93 to 154 s each on 16 vCPUs (AMD EPYC, Intel Xeon).", "RPBE single point on a slab in our DFT code, with a search for lower electronic states, 2 runs (90 to 97 atoms): 38 to 124 s each on 16 vCPUs (AMD EPYC, Intel Xeon).", "searches for saddles and their ends with a learned potential, and not DFT (97 atoms): 29 s on one shared H100.", "rev-vdW-DF2 force constants of an adsorbate by finite differences in our DFT code, 2 runs (97 atoms): 362 to 468 s each on 16 vCPUs (Intel Xeon)."]}